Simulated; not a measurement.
{"subject": "Diffusion of one Zn adatom on Os(0001)", "series": ["Adatoms on Os(0001), in which the adatom changes", "Zn adatoms on metals' close-packed faces, in which the substrate's metal changes"], "substrate": "The cell has Os₆₄ and one adatom, in 10.92 × 10.92 Å at 60°, and is 22.0 Å high. It was cut from the hcp crystal (a = 2.731 Å in r²SCAN+rVV10, and r²SCAN+rVV10's c/a of 1.578), with close-packed rows along x, and its lowest 32 atoms are held. The clean slab was relaxed in each semilocal method, also from one random shake, which found nothing lower by over 0.02 eV. No other reconstruction was tried, whatever the real face does.", "method": {"r²SCAN+rVV10": "Plane-wave PAW in the DFT code, with a cutoff of 570 eV (the middle of a smooth one), 3 × 3 k-points centred on Γ, Gaussian smearing of 0.15 eV extrapolated to zero, and a dipole correction. Sites and saddles were run without spin, unless a test of each found a lower magnetic state. Each site and saddle is converged to 0.03 eV/Å on DFT's own forces, and each saddle's DFT curvature along its path is negative or nearly zero, unless a doubt says otherwise. Forces had an SCF tolerance of 1e-6 eV an atom, which is looser than the default. Each energy had the default, and the program's search for lower electronic states.", "PBEsol": "Converged in the same way at its own lattice constant (-0.1%), with a cutoff of 420 eV. Its points began at r²SCAN+rVV10's, and it had no search of its own for other sites or paths.", "RPBE": "Converged in the same way at its own lattice constant (+1.2%), with a cutoff of 420 eV. Its points began at r²SCAN+rVV10's, and it had no search of its own for other sites or paths.", "search": "The learned potential PET-MAD-S v1.6.0 and then PET-OMAD-S v1.0.0, corrected to this case's 12 r²SCAN+rVV10 points, proposed the structures. From 6 unlike places it found 2 sites and traced 2 paths between sites, and 4 exchanges with one surface atom, of which DFT followed the lowest if it came within about 0.6 eV of the hops. Every energy here is DFT's, but which sites a saddle joins, and the stability of each point in other directions, rest on that corrected potential. An exchange that DFT didn't follow can still end far below the adatom's lowest site.", "left_out": "The energies have no zero-point or thermal part, and no spin–orbit coupling. The cell is neutral, and the surface has no defects but those named."}, "known_errors": ["Against 87 measured barriers on flat faces, mostly of metals, r²SCAN+rVV10's median error is 26% (0.08 eV), more often too high than too low, which misses our mark of 20%. Between cases that share an adatom or a substrate and differ by over 0.1 eV, it has the right order in 169 of 186 pairs, with a mean error of 47% of the mean difference. The measurements have errors too, and those of different laboratories sometimes differ severalfold. On the 67 that all three have, the median errors are 25% in r²SCAN+rVV10, 26% in PBEsol and 19% in RPBE.", "Against 26 measured adsorption energies of metal atoms, nearly all on metals, r²SCAN+rVV10's median error is 26% (0.53 eV; always guessing the measured median gives 15%), and it binds too strongly in 21. That misses our mark of 10%.", "A harder search from other starts, begun on another potential, was made for 24 random cases of this sort. It changed none of 31 barriers by over 0.03 eV, and 2 more had a value in only one of the searches. Rearranged structures are only met by chance, and it met one over 0.1 eV below the usual search's lowest in 1 of those cases. In one its lowest site was 1.6 eV (20%) higher.", "In 15 random cases on flat metals, two more layers with a finer k-mesh and more vacuum changed barriers by a mean of 0.01 eV (2% of their mean size) and at most 0.03 eV, and adsorption energies by a mean of 0.04 eV (1% or less of their mean size) and at most 0.14 eV. In 1 case the larger cell gave no barrier. In one more the two cells' lowest sites were unlike structures, 2.8 eV apart.", "In 11 random cases on flat metals, a wider cell changed barriers by a mean of 0.01 eV (3% of their mean size) and at most 0.07 eV, and adsorption energies by a mean of 0.04 eV (1% of their mean size) and at most 0.11 eV. In one more the two cells' lowest sites were unlike structures, 1.1 eV apart."], "meanings": "An adsorption energy is from the clean slab and the free atom, and is negative where the atom binds. A barrier for hopping is the highest saddle on the lowest route that was found from the adatom's lowest site to a copy of it, less that site's energy. A structure counts as rearranged, and not as a site, if an atom of the slab has left its place, or if the adatom lies over 2 Å below where it would touch the slab from above (by covalent radii).", "energies_eV": {"barrier for hopping, in the easiest direction": {"r²SCAN+rVV10": 0.137, "PBEsol": 0.131, "RPBE": 0.101}, "adsorption energy": {"r²SCAN+rVV10": -2.112, "PBEsol": -2.001, "RPBE": -1.247}}, "agreement_between_methods": ["The barrier for hopping spans 0.036 eV among these 3 methods, or 29% of their mean size.", "The adsorption energy spans 0.865 eV among these 3 methods, or 48% of their mean size.", "They agree on the sign of each energy that more than one of them gives."], "rates_per_second": {"about": "At 25, 100, 250 and 400 °C, for crossing one copy of that saddle from the site that its barrier counts from, by transition-state theory with no tunnelling or recrossing. Every method takes r²SCAN+rVV10's prefactors, which treat the adatom alone, on a held slab, as a quantum harmonic oscillator. The prefactors haven't been checked against measurements, and an error of 0.1 eV in a barrier changes a rate 49-fold at 25 °C and 5.6-fold at 400 °C.", "hopping, in the easiest direction": {"prefactor": "2.1e12, 2.1e12, 2.1e12, 2.1e12 (from vibrations of 2.7, 2.7 and 5.8 THz at the site, and 3.5 and 5.9 THz across the saddle)", "note": "The barrier is under 3 kT from 250 °C in PBEsol and RPBE, and from 400 °C in r²SCAN+rVV10. The motion is then no longer by separate hops, and the rate is only a scale.", "r²SCAN+rVV10": "1.0e10, 2.9e10, 9.9e10, 2.0e11", "PBEsol": "1.3e10, 3.5e10, 1.1e11, 2.2e11", "RPBE": "4.1e10, 9.0e10, 2.2e11, 3.6e11", "fastest_over_slowest": "4.1, 3.1, 2.2, 1.9"}}, "routes_in_r²SCAN+rVV10": {"barrier for hopping, in the easiest direction": "Routes of this height span the whole plane. On the corrected potential one of them has 2 moves, of 1.6 and 1.6 Å, and advances by (2.7, 0.0) Å."}, "sites_and_saddles_in_r²SCAN+rVV10": {"lowest site": {"place": "an hcp hollow (above an atom of the second layer)", "nearest_neighbours_A": "3 Os at 2.55", "height_over_the_clean_slab's_outermost_atom_A": 1.97, "most_displaced_atom_of_the_slab": "Os, by 0.08 Å", "adatom's_Bader_charge_e": 0.32, "adatom's_Hirshfeld_moment_muB": 0.0, "change_in_the_work_function_eV": -0.51, "atoms_around_the_adatom_A": "Zn 0.00 0.00 0.00; Os 1.43 -0.82 -1.95; Os -1.43 -0.82 -1.95; Os 0.00 1.65 -1.95; Os 0.00 -3.16 -1.97; Os 2.74 1.58 -1.97; Os -2.74 1.58 -1.97; Os 0.00 0.00 -4.05"}, "saddle of the hop": {"energy_over_the_lowest_site_eV": 0.137, "place": "a bridge", "nearest_neighbours_A": "2 Os at 2.49", "height_over_the_clean_slab's_outermost_atom_A": 2.03, "most_displaced_atom_of_the_slab": "Os, by 0.08 Å", "adatom's_Bader_charge_e": 0.33, "adatom's_Hirshfeld_moment_muB": 0.0, "change_in_the_work_function_eV": -0.57, "adatom's_rough_share_of_the_motion_along_the_path": 0.99, "atoms_around_the_adatom_A": "Zn 0.00 0.00 0.00; Os 0.67 -1.28 -2.02; Os -0.78 1.22 -2.02; Os 2.01 1.16 -2.02; Os -2.11 -1.22 -2.02; Os 3.36 -1.21 -2.04; Os 0.63 3.52 -2.04; Os -0.74 -3.59 -2.04; Os -3.48 1.15 -2.04"}, "other site 1": {"energy_over_the_lowest_site_eV": 0.047, "place": "an fcc hollow (above no atom of the second layer)", "nearest_neighbours_A": "3 Os at 2.57", "height_over_the_clean_slab's_outermost_atom_A": 1.99, "most_displaced_atom_of_the_slab": "Os, by 0.06 Å", "adatom's_Bader_charge_e": 0.32, "adatom's_Hirshfeld_moment_muB": 0.0, "change_in_the_work_function_eV": -0.56, "atoms_around_the_adatom_A": "Zn 0.00 0.00 0.00; Os -1.42 0.82 -1.98; Os 0.00 -1.64 -1.98; Os 1.42 0.82 -1.98; Os -2.73 -1.58 -2.00; Os 0.00 3.16 -2.00; Os 2.74 -1.58 -2.00"}}, "clean_surface": {"work_function_eV": {"r²SCAN+rVV10": 5.48, "PBEsol": 5.47, "RPBE": 5.2}, "top_layer's_d_band_centre_from_the_Fermi_level_eV": {"r²SCAN+rVV10": {"Os": -1.7}}}, "free_atom": {"moment_muB": {"r²SCAN+rVV10": 0.0, "PBEsol": 0.0, "RPBE": 0.0}}, "run_times": ["r²SCAN+rVV10 relaxation of a bulk metal in the DFT code (2 atoms): 18 s on 8 vCPUs (AMD EPYC).", "r²SCAN+rVV10 relaxation of a clean slab (64 atoms): 483 s on 16 vCPUs (AMD EPYC).", "search for sites and paths on the learned potential PET-MAD-S v1.6.0 (65 atoms): 114 s on 8 vCPUs (Intel Xeon).", "r²SCAN+rVV10 single points that steer the search in the DFT code, 2 runs (65 atoms): 13 to 18 s each on one H100.", "search for sites and paths on the learned potential PET-OMAD-S v1.0.0, corrected to the DFT points so far, 2 runs (65 atoms): 114 to 121 s each on 8 vCPUs (AMD EPYC, Intel Xeon).", "r²SCAN+rVV10 points that settle a minimum, and its search for lower states, in the DFT code, 2 runs (65 atoms): 41 to 57 s each on one H100.", "r²SCAN+rVV10 points that settle a saddle, and its search for lower states, in the DFT code (65 atoms): 60 s on one H100.", "r²SCAN+rVV10 single point of a clean slab, with the search for lower states, in the DFT code (64 atoms): 1,715 s on 16 vCPUs (Intel Xeon).", "r²SCAN+rVV10 states of a free atom in the DFT code (1 atoms): 24 s on 8 vCPUs (AMD EPYC).", "r²SCAN+rVV10 single points for the adatom's vibrations in the DFT code, 2 runs (65 atoms): 22 to 30 s each on one H100.", "PBEsol relaxation of a bulk metal in the DFT code (2 atoms): 9 s on 8 vCPUs (AMD EPYC).", "PBEsol relaxation of a clean slab, 2 runs (64 atoms): 23 to 319 s each on 16 vCPUs (AMD EPYC).", "PBEsol single point of a clean slab, with the search for lower states, in the DFT code (64 atoms): 318 s on 16 vCPUs (AMD EPYC).", "PBEsol states of a free atom in the DFT code (1 atoms): 11 s on 8 vCPUs (AMD EPYC).", "PBEsol points that settle a minimum, and its search for lower states, in the DFT code, 2 runs (65 atoms): 23 to 24 s each on one H100.", "PBEsol points that settle a saddle, and its search for lower states, in the DFT code (65 atoms): 25 s on one H100.", "RPBE relaxation of a bulk metal in the DFT code (2 atoms): 9 s on 8 vCPUs (AMD EPYC).", "RPBE relaxation of a clean slab, 2 runs (64 atoms): 32 to 323 s each on 16 vCPUs (AMD EPYC).", "RPBE single point of a clean slab, with the search for lower states, in the DFT code (64 atoms): 361 s on 16 vCPUs (AMD EPYC).", "RPBE states of a free atom in the DFT code (1 atoms): 7 s on 8 vCPUs (AMD EPYC).", "RPBE points that settle a minimum, and its search for lower states, in the DFT code, 2 runs (65 atoms): 24 to 25 s each on one H100.", "RPBE points that settle a saddle, and its search for lower states, in the DFT code (65 atoms): 29 s on one H100."]}